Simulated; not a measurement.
{"formula": "Y2ScAl3", "space_group": "P4/mmm", "property": "Bader charges", "method": {"name": "r²SCAN, with Bader's analysis of the density", "program": "our DFT code", "known_error": "In our tests on over 100 crystals, our DFT code's and VASP's mean charges of an element differed by 0.01 e in the median, and by about 0.3 e at most, in perchlorates, where our DFT code's match a calculation with all the electrons."}, "notes": ["Sites are numbered by element in the order of the structure's list, and are given only where an element's atoms differ by 0.05 e or more.", "A Bader charge is not an oxidation state: in a salt it's usually smaller, and in an alloy it also counts how the atoms share the space.", "Our own script averages the atoms' charges, and gives any maximum of the density on a bond between two like atoms of a non-metal or metalloid to those atoms.", "Electrons between the atoms, as in an electride, count as an atom's unless the density has a maximum there."], "structure": {"cell": {"a": 3.529, "c": 10.588}, "sites": [["Y", "2g", 0, 0, 0.325], ["Sc", "1a", 0, 0, 0], ["Al", "1d", 0.5, 0.5, 0.5], ["Al", "2h", 0.5, 0.5, 0.1456]], "relaxed_in": "r²SCAN", "starting_structure": "a calculated one from the Alexandria database"}, "values": {"mean_charges_e": {"Y": 1.32, "Sc": 1.3, "Al": -1.31}, "charges_of_unlike_sites_e": {"Al1": -1.37, "Al2": -1.28}, "mean_basin_volumes_Å3": {"Y": 17.7, "Sc": 12.9, "Al": 27.9}}, "ground_state": {"method": "r²SCAN", "program": "our DFT code", "energy_above_hull_meV_per_atom": 41, "magnetic_order": "none"}, "notes_on_the_results": {"notes": ["The remaining notes are on the crystal's structure and ground state.", "The crystal lies 41 meV per atom above another structure of this formula, one from our own calculations in space group P6_3/mmc."]}, "run_times": {"this_property": ["Our DFT code, r²SCAN single point with Bader charges (6 atoms, 726 k-points): 9 s on 4 vCPUs (AMD EPYC)."]}}